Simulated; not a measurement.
{"formula": "Sc5InGa2", "space_group": "I4/mcm", "property": "plasma frequency and Fermi velocity", "method": {"name": "r²SCAN", "program": "The DFT code and BoltzTraP2 26.3.1", "known_error": "In our tests on 28 metals, its plasma frequencies missed the measured ones by 13% in the median and were mostly too high, most of all in the magnets Fe and FeSn, at 1.7 and 2.6 times the measured."}, "notes": ["BoltzTraP2 interpolated the bands from 399 irreducible k-points. The sums over the Fermi surface are at 300 K, without spin–orbit coupling. The plasma frequency is Drude's, unscreened. All electrons are taken to have one mean free path λ, which isn't calculated. Correlations that make electrons heavier are left out.", "These are the figures of the magnetic order that is given, and can change much with that order."], "caution": "The crystal's structure or ground state is in some doubt; see the notes after the results.", "values": {"plasma_frequency_eV": 1.9, "rms_fermi_velocity_1e5_m_per_s": 2.42, "resistivity_times_mean_free_path_1e-16_ohm_m2": 34.7, "lowest_plasma_frequency_eV": 1.28, "highest_plasma_frequency_eV": 2.15, "resistivity_times_mean_free_path_along_best_axis_1e-16_ohm_m2": 27.5, "resistivity_times_mean_free_path_along_worst_axis_1e-16_ohm_m2": 72.2, "spin_polarisation_of_current_percent": 11}, "structure": {"cell": {"a": 7.28, "c": 13.215}, "sites": [["Sc", "4c", 0, 0, 0], ["Sc", "16l", 0.1656, 0.6656, 0.1424], ["In", "4a", 0, 0, 0.25], ["Ga", "8h", 0.3716, 0.8716, 0]], "relaxed_in": "r²SCAN", "starting_structure": "a calculated one from the Alexandria database"}, "ground_state": {"method": "r²SCAN", "program": "dft", "energy_above_hull_meV_per_atom": 12, "magnetic_order": "ferromagnetic", "kind_of_order_is_decided_in_this_method": false}, "notes_on_the_results": {"notes": ["The plasma frequency is 2.15 eV in the ab plane and 1.28 along c, with a root mean square of 1.90.", "The resistivity times λ is 27.5 × 10⁻¹⁶ Ω m² in the ab plane and 72.2 along c, with a harmonic mean of 34.7.", "The mean plasma frequency is 1.42 eV for the majority spin and 1.27 eV for the minority spin, which add in squares. In these sums the two spins have 0.29 and 0.22 states per eV and atom, with root-mean-square velocities of 2.39 and 2.45 × 10⁵ m/s. With one relaxation time, the current's spin polarisation is 11%, in favour of the majority spin.", "The remaining notes are on the crystal's structure and ground state.", "The magnetic order is undecided, since the lowest states are too close to rank with confidence. DFT often gives a metal weak moments that the real one lacks, so this one's may not be real."]}, "run_times": {"this_property": ["r²SCAN single point with band energies, 7 runs (16 atoms, 256 k-points, spin-polarised): from 34 s (bands at 30 k-points) to 1.8 min (bands at 320 k-points) on 16 vCPUs (AMD EPYC), summing to 8.2 min.", "BoltzTraP2, band interpolation and Boltzmann transport, 4 runs (16 atoms): from 4 s (21 bands, 66 irreducible k-points) to 8 s (22 bands, 399 irreducible k-points) on 4 vCPUs, summing to 24 s.", "Together these used 2.2 vCPU-hours."]}}